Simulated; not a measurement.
{"material": "amorphous SiO₂/largely crystalline HfO₂ with an oxide layer of 75% Y and 25% Sr", "family": "dipole layers between amorphous silica and largely crystalline hafnia", "design": {"dopant": "Sr", "codopant": "Y", "share": 75}, "added_cations_1e14_per_cm2": {"Sr": 1.81, "Y": 5.44}, "method": "Learned potentials made this structure. NEP89 quenched the two films, and PET-MAD relaxed them, and then, with every mass set to 25 u, melted the middle of the stack at 5000 K, held it at 3200 K for 4.5 ps, cooled it to 1400 K in 9 ps and then to 100 K, and relaxed it. r²SCAN at 500 eV (PAW, Γ point, dipole correction) then relaxed it for up to 12 steps, towards 0.12 eV/Å. Atoms tagged 0 stayed where the potentials put them, and those tagged 2 moved as one body. The undoped stacks' and crystalline oxides' values were calculated beforehand in the DFT code, with the same PAW files. A threshold shift is the vacuum step of a blank, which is the same stack with a layer of HfO₂, less this stack's.", "check_against_measurements": "This method missed its check: for six elements, differences between mean shifts were 0.32 V off, where 0.25 was allowed and predicting no change gives 0.44. That supports a large change's direction, and not its size. The other quantities are unchecked. Measured with Sr alone, in other stacks: the most negative of five caps of unknown dose (Kirsch et al., Applied Physics Letters, 2008), whose shifts were 0.25 to 0.6 V in size (Sivasubramani et al., VLSI Symposium 2007). Measured with Y alone, in other stacks: −0.14 V for 0.1 nm of its oxide, and −0.22 V for 0.7 nm (Zheng et al., IEEE Transactions on Electron Devices, 2022).", "limits": "There is no silicon channel, gate metal or fixed charge, and the layer was put at the interface by hand. The potentials have no explicit long-range electrostatics. PET-MAD's energies favour large dipoles more than r²SCAN's do, so it probably exaggerates differences between layers. The slab's free faces can set its gap. The melt's height is fixed by an assumed volume for each oxide, which the added thickness mostly repeats.", "note": "This is one small glass. Its step scatters from glass to glass by 0.6 to 1.2 V, depending on the layer, so only the mean of many is a prediction. A state's shares are as the DFT code divides it among the atoms, and another division would give other shares.", "zero_of_the_shifts": "The blank only adds HfO₂ to HfO₂, which should shift nothing, yet its vacuum step lies 0.26 ± 0.05 V from that of the stack with no layer, for an unknown cause. So the zero of these shifts is unsure by about that much, and those from the blank were mostly more negative than the measured ones.", "threshold_shift_of_all_cells_V": {"mean": -0.587, "standard_error": 0.08, "cells": 128, "mean_from_the_stack_with_no_layer": -0.322}, "r2SCAN": {"vacuum_step_hafnia_less_silica_eV": -2.068, "slab_gap_eV": 4.067, "highest_filled_state_shares": {"Si": 0.04, "O": 0.95, "Hf": 0.0, "Sr": 0.0, "Y": 0.01}, "lowest_empty_state_shares": {"Si": 0.0, "O": 0.41, "Hf": 0.59, "Sr": 0.0, "Y": 0.0}, "threshold_shift_V": 0.375, "largest_force_left_eV_per_angstrom": 0.057, "dopants": {"Sr": {"effective_coordination_number": 5.93, "oxygen_bond_angstrom": 2.576, "share_of_its_oxygens_on_Si": 0.64, "share_of_its_oxygens_on_Hf": 0.64}, "Y": {"effective_coordination_number": 5.1, "oxygen_bond_angstrom": 2.242, "share_of_its_oxygens_on_Si": 0.58, "share_of_its_oxygens_on_Hf": 0.5}}, "Si_O_Si_bridges": 40, "oxygens_on_one_Si": 16, "O_O_bonds": 0}, "structure_from_the_learned_potentials": {"cell_angstrom": [10.5, 10.5, 29.0], "elements": "Si O O O O O Si O O O O O Si Si O Si O O O Si O O O Si O Si Si Si O O Si Si O Si Si Si O O O Si Si O Si O O Si O O O O O Si O Si O O O O Si O Si O Si O O O O O O O O O O O O O O O Hf Hf O O O O O Hf Hf Hf Hf O O O O O O O Hf O Hf Hf O Hf O Hf Hf O O O O O Hf O O O O O O Hf O O O Hf O O Hf Hf O Hf O O Hf O Hf Hf O Hf O O O O O O Hf Hf O O O Sr Y Y O O O O O Y O O Y Sr O Y Y", "tags": "1101111100111111100001001000011101100010000010000010101010100010111001111112221212212121112122112122222122211121121221121211111222122122111222111111111111111111111", "positions_angstrom": [[10.037, 1.747, 11.706], [1.793, 5.068, 12.955], [5.498, 1.942, 7.672], [6.134, 6.614, 10.599], [8.488, 1.824, 12.205], [3.785, 7.807, 9.805], [2.598, 6.834, 9.312], [0.185, 3.112, 12.261], [8.62, 5.064, 6.573], [3.021, 6.167, 7.879], [5.067, 10.242, 13.987], [7.454, 3.781, 13.706], [5.294, 8.0, 10.414], [8.154, 2.334, 13.725], [3.808, 6.776, 12.733], [9.585, 8.543, 15.342], [8.123, 5.362, 11.729], [2.45, 4.68, 5.67], [6.457, 4.384, 7.901], [3.416, 8.642, 6.134], [3.221, 0.674, 7.312], [8.241, 5.914, 9.125], [1.993, 8.897, 6.929], [6.089, 3.212, 6.85], [2.685, 2.924, 11.542], [8.752, 9.887, 7.195], [2.376, 6.126, 6.364], [6.188, 8.374, 7.684], [5.011, 3.895, 5.847], [3.967, 1.554, 9.805], [2.414, 6.319, 12.135], [5.319, 1.345, 13.909], [9.232, 0.253, 5.895], [7.769, 6.463, 10.596], [1.696, 3.487, 12.686], [0.744, 7.982, 7.456], [3.233, 3.182, 7.665], [9.786, 8.64, 7.367], [1.165, 7.644, 9.019], [7.53, 5.58, 7.688], [8.826, 3.444, 6.474], [0.48, 1.343, 7.512], [0.002, 1.269, 5.953], [3.533, 9.895, 5.103], [2.332, 5.84, 10.551], [3.462, 3.5, 6.066], [7.404, 2.807, 6.002], [4.726, 8.61, 7.067], [8.807, 0.345, 8.514], [3.287, 2.171, 5.159], [6.897, 6.347, 13.934], [3.953, 1.818, 8.214], [0.146, 0.423, 12.416], [2.821, 0.724, 5.706], [6.928, 1.373, 14.233], [9.991, 2.781, 5.546], [9.325, 2.139, 14.832], [9.069, 2.975, 8.016], [7.998, 5.28, 13.346], [6.768, 6.92, 7.266], [9.789, 1.638, 8.573], [0.836, 6.633, 6.526], [3.61, 1.586, 11.419], [7.237, 9.408, 7.021], [5.274, 8.902, 11.717], [10.241, 1.736, 10.102], [1.997, 2.759, 14.1], [3.229, 7.18, 5.452], [1.272, 0.677, 5.192], [8.489, 7.854, 11.039], [0.059, 7.363, 15.919], [6.137, 8.744, 9.233], [0.752, 5.062, 19.75], [8.744, 5.339, 20.243], [8.791, 1.84, 20.283], [10.019, 5.305, 23.848], [1.962, 5.311, 23.887], [7.53, 3.563, 22.079], [5.933, 6.37, 15.756], [0.814, 0.056, 23.468], [5.04, 8.17, 15.457], [10.056, 3.555, 21.89], [1.963, 8.805, 23.887], [3.57, 7.025, 18.066], [4.764, 5.317, 23.829], [9.937, 0.195, 19.72], [3.394, 8.81, 22.352], [2.286, 5.52, 18.495], [4.536, 10.022, 16.0], [3.768, 8.819, 20.23], [4.765, 1.816, 23.83], [1.111, 7.267, 18.63], [10.056, 7.057, 21.891], [4.805, 7.062, 21.87], [1.513, 4.881, 16.751], [5.872, 1.868, 19.159], [8.647, 5.313, 22.375], [6.228, 10.197, 17.122], [8.647, 1.813, 22.375], [0.814, 7.058, 23.469], [7.532, 7.065, 22.079], [6.055, 0.065, 23.462], [4.764, 8.814, 23.826], [7.522, 8.855, 17.905], [0.816, 3.557, 23.47], [2.276, 0.057, 22.069], [4.804, 3.56, 21.874], [3.589, 5.39, 20.188], [3.306, 3.459, 18.269], [10.376, 9.846, 15.942], [6.057, 3.564, 23.462], [0.696, 2.046, 19.51], [8.815, 7.089, 18.281], [7.204, 5.315, 23.892], [3.527, 1.648, 20.214], [2.279, 3.56, 22.072], [10.019, 8.813, 23.847], [7.605, 5.462, 18.387], [4.61, 1.745, 15.338], [1.966, 1.806, 23.887], [3.724, 10.483, 17.959], [6.057, 7.065, 23.459], [9.434, 8.688, 13.739], [8.06, 8.429, 15.933], [4.833, 7.17, 19.566], [9.906, 3.531, 19.788], [6.236, 8.921, 19.566], [3.396, 1.81, 22.355], [7.207, 1.816, 23.897], [7.528, 0.066, 22.08], [4.743, 3.423, 19.731], [7.204, 8.816, 23.893], [3.395, 5.312, 22.355], [4.957, 0.004, 19.657], [2.276, 7.06, 22.068], [8.646, 8.816, 22.373], [9.259, 8.805, 20.249], [1.09, 10.204, 18.659], [8.678, 10.474, 18.21], [4.803, 0.063, 21.874], [10.024, 1.807, 23.843], [10.055, 0.053, 21.888], [10.102, 6.952, 19.82], [2.26, 1.414, 18.452], [2.626, 9.667, 15.284], [1.526, 7.714, 12.262], [4.648, 4.992, 15.849], [7.51, 1.811, 17.087], [1.545, 8.733, 17.059], [3.117, 3.507, 15.87], [7.6, 5.275, 16.407], [2.937, 0.238, 11.936], [5.984, 4.981, 19.42], [9.431, 5.447, 14.037], [4.888, 1.93, 12.467], [10.274, 8.782, 11.779], [1.782, 1.765, 16.597], [6.245, 7.04, 17.843], [0.781, 0.97, 14.77], [6.986, 8.73, 13.393], [8.953, 3.856, 18.041], [9.918, 5.253, 16.027], [3.47, 8.921, 13.029]]}, "structure_after_r2SCAN": {"cell_angstrom": [10.5, 10.5, 29.0], "elements": "Si O O O O O Si O O O O O Si Si O Si O O O Si O O O Si O Si Si Si O O Si Si O Si Si Si O O O Si Si O Si O O Si O O O O O Si O Si O O O O Si O Si O Si O O O O O O O O O O O O O O O Hf Hf O O O O O Hf Hf Hf Hf O O O O O O O Hf O Hf Hf O Hf O Hf Hf O O O O O Hf O O O O O O Hf O O O Hf O O Hf Hf O Hf O O Hf O Hf Hf O Hf O O O O O O Hf Hf O O O Sr Y Y O O O O O Y O O Y Sr O Y Y", "tags": "1101111100111111100001001000011101100010000010000010101010100010111001111112221212212121112122112122222122211121121221121211111222122122111222111111111111111111111", "positions_angstrom": [[9.934, 1.608, 11.645], [1.729, 4.843, 12.9], [5.498, 1.942, 7.672], [6.058, 6.482, 10.456], [8.364, 1.604, 12.086], [3.718, 7.754, 9.851], [2.552, 6.777, 9.314], [0.002, 2.981, 12.28], [8.62, 5.064, 6.573], [3.021, 6.167, 7.879], [4.95, 10.085, 13.892], [7.397, 3.582, 13.605], [5.263, 7.898, 10.371], [8.046, 2.116, 13.61], [3.729, 6.568, 12.685], [9.484, 8.449, 15.354], [7.968, 5.12, 11.595], [2.45, 4.68, 5.67], [6.457, 4.384, 7.901], [3.416, 8.642, 6.134], [3.221, 0.674, 7.312], [8.274, 5.914, 9.1], [1.993, 8.897, 6.929], [6.089, 3.212, 6.85], [2.481, 2.718, 11.408], [8.752, 9.887, 7.195], [2.376, 6.126, 6.364], [6.188, 8.374, 7.684], [5.011, 3.895, 5.847], [3.984, 1.495, 9.787], [2.333, 6.117, 12.094], [5.176, 1.186, 13.86], [9.232, 0.253, 5.895], [7.685, 6.327, 10.562], [1.557, 3.272, 12.603], [0.744, 7.982, 7.456], [3.233, 3.182, 7.665], [9.786, 8.64, 7.367], [1.138, 7.616, 9.022], [7.53, 5.58, 7.688], [8.826, 3.444, 6.474], [0.48, 1.343, 7.512], [0.002, 1.269, 5.953], [3.533, 9.895, 5.103], [2.264, 5.714, 10.492], [3.462, 3.5, 6.066], [7.404, 2.807, 6.002], [4.726, 8.61, 7.067], [8.807, 0.345, 8.514], [3.287, 2.171, 5.159], [6.694, 6.139, 13.743], [3.953, 1.818, 8.214], [0.074, 0.266, 12.278], [2.821, 0.724, 5.706], [6.79, 1.204, 14.152], [9.991, 2.781, 5.546], [9.207, 1.844, 14.694], [9.069, 2.975, 8.016], [7.844, 5.099, 13.21], [6.768, 6.92, 7.266], [9.789, 1.638, 8.573], [0.836, 6.633, 6.526], [3.498, 1.441, 11.354], [7.237, 9.408, 7.021], [5.272, 8.721, 11.719], [10.258, 1.731, 10.081], [1.893, 2.44, 13.943], [3.229, 7.18, 5.452], [1.272, 0.677, 5.192], [8.367, 7.682, 11.156], [-0.071, 7.208, 15.828], [6.105, 8.71, 9.24], [0.386, 4.724, 19.452], [8.388, 5.008, 19.993], [8.449, 1.513, 20.043], [9.676, 4.967, 23.585], [1.619, 4.972, 23.624], [7.187, 3.224, 21.816], [5.662, 6.117, 15.518], [0.471, -0.283, 23.205], [4.919, 7.98, 15.263], [9.713, 3.216, 21.628], [1.62, 8.466, 23.624], [3.284, 6.719, 17.804], [4.421, 4.978, 23.566], [9.642, -0.107, 19.482], [3.051, 8.471, 22.09], [1.985, 5.216, 18.283], [4.341, 9.787, 15.857], [3.458, 8.489, 19.946], [4.422, 1.478, 23.568], [0.867, 6.986, 18.517], [9.713, 6.718, 21.628], [4.462, 6.723, 21.608], [1.231, 4.607, 16.537], [5.564, 1.57, 18.91], [8.304, 4.974, 22.112], [5.839, 9.822, 17.314], [8.304, 1.474, 22.112], [0.471, 6.719, 23.207], [7.189, 6.726, 21.817], [5.712, -0.274, 23.2], [4.421, 8.476, 23.564], [7.349, 8.499, 17.924], [0.473, 3.218, 23.207], [1.933, -0.282, 21.806], [4.461, 3.222, 21.611], [3.256, 5.08, 19.958], [2.999, 3.177, 18.068], [10.315, 9.679, 16.016], [5.714, 3.225, 23.199], [0.328, 1.75, 19.213], [8.602, 6.656, 17.968], [6.861, 4.976, 23.629], [3.235, 1.313, 19.961], [1.936, 3.222, 21.809], [9.676, 8.474, 23.584], [7.266, 5.114, 18.132], [4.516, 1.523, 15.334], [1.623, 1.468, 23.624], [3.345, 10.116, 17.725], [5.714, 6.726, 23.196], [9.409, 8.714, 13.753], [7.936, 8.33, 15.89], [4.538, 6.847, 19.341], [9.527, 3.197, 19.528], [5.97, 8.508, 19.515], [3.052, 1.471, 22.092], [6.864, 1.478, 23.634], [7.185, -0.272, 21.818], [4.437, 3.091, 19.496], [6.861, 8.477, 23.63], [3.052, 4.973, 22.092], [4.716, -0.365, 19.309], [1.933, 6.721, 21.805], [8.303, 8.477, 22.11], [8.812, 8.455, 19.881], [0.856, 9.885, 18.596], [8.404, 10.215, 17.983], [4.46, -0.276, 21.611], [9.681, 1.468, 23.58], [9.712, -0.286, 21.625], [9.801, 6.59, 19.57], [1.959, 1.117, 18.278], [2.494, 9.41, 15.094], [1.434, 7.504, 12.238], [4.369, 4.753, 15.631], [7.232, 1.493, 16.864], [1.505, 8.465, 17.019], [2.87, 3.249, 15.717], [7.296, 5.005, 16.159], [2.884, 0.048, 11.81], [5.642, 4.664, 19.175], [9.253, 5.413, 13.898], [4.705, 1.839, 12.468], [10.205, 8.601, 11.759], [1.592, 1.479, 16.416], [5.992, 6.758, 17.65], [0.633, 0.647, 14.615], [6.944, 8.578, 13.38], [8.556, 3.491, 17.802], [9.667, 5.162, 15.898], [3.402, 8.723, 12.911]]}, "run_times": ["melt and quench of 2 cells with the learned potential PET-MAD, 64 runs (163 atoms): 2,223 to 6,086 s each on 4 vCPUs (AMD EPYC, Intel Xeon).", "r²SCAN relaxation, 128 runs (163 atoms): 107 to 1,267 s each on 16 vCPUs (AMD EPYC, Intel Xeon).", "HSE06 single point, 4 runs (163 atoms): 440 to 743 s each on 16 vCPUs (AMD EPYC)."]}